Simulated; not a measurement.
{"formula": "Ca2CuAg", "space_group": "P2_1/m", "property": "electric field gradients and quadrupole couplings", "method": {"name": "r²SCAN", "program": "dft", "known_error": "In our tests on 74 crystals, 83 quadrupole couplings of various elements lay typically 10% from the measured ones, and within 25% four times in five, though small ones can be far off."}, "notes": ["The gradients are for atoms at rest. Vzz is the tensor's principal value of largest size. A coupling is the size of eQVzz/h, for the isotope's tabulated quadrupole moment Q (Stone, IAEA, INDC(NDS)-0833, 2021). A site's number counts its element's sites in the structure's order."], "caution": "Some of these results are doubtful; see the notes after them.", "structure": {"cell": {"a": 5.894, "b": 4.396, "c": 8.334, "beta": 110.56}, "sites": [["Ca", "2e", 0.2075, 0.25, 0.4264], ["Ca", "2e", 0.7187, 0.25, 0.9315], ["Cu", "2e", 0.1537, 0.25, 0.7838], ["Ag", "2e", 0.6474, 0.25, 0.2823]], "relaxed_in": "r²SCAN", "starting_structure": "a calculated one from the Alexandria database"}, "values": {"sites": {"Ca1": {"Vzz_1e21_V_per_m2": -0.72, "asymmetry": 0.49, "isotope": "43Ca", "quadrupole_coupling_size_MHz": 0.706, "highest_NQR_line_MHz": 0.148}, "Ca2": {"Vzz_1e21_V_per_m2": -0.6, "asymmetry": 0.96, "isotope": "43Ca", "quadrupole_coupling_size_MHz": 0.592, "highest_NQR_line_MHz": 0.114}, "Cu": {"Vzz_1e21_V_per_m2": 2.63, "asymmetry": 0.93, "Vzz_axis": "at 90° to its shortest bond (to Ag)", "isotope": "63Cu", "quadrupole_coupling_size_MHz": 14.0, "highest_NQR_line_MHz": 7.96}, "Ag": {"Vzz_1e21_V_per_m2": -5.28, "asymmetry": 0.99}}}, "ground_state": {"method": "r²SCAN", "program": "dft", "energy_above_hull_meV_per_atom": 19, "magnetic_order": "none"}, "notes_on_the_results": {"notes": ["By Löwdin's projections, Cu's d orbitals hold 9.80 electrons, and dxy + dx²−y² − (dxz + dyz)/2 − dz² is −0.01, with z along the axis of Vzz. These counts move charge from anions to cations, so they compare only between sites with like neighbours, and to about 0.03 electron. A positive imbalance makes Vzz more positive, but uneven p orbitals, which aren't counted, often outweigh it.", "At Ca1, Ca2 and Ag, a coarser mesh of k-points may change the gradient by up to a quarter, or by 0.04 × 10²¹ V/m² where it is small.", "Where the asymmetry is near 1, Vzz's sign and axis say little."]}, "run_times": {"this_property": ["r²SCAN single point with electric field gradients, 2 runs (8 atoms): 19 s (968 k-points) and 41 s (2,100 k-points) on 16 vCPUs.", "r²SCAN single point (8 atoms, 480 k-points): 16 s on 16 vCPUs (Intel Xeon).", "Together these used 20 vCPU-minutes."]}}